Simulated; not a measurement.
{"formula": "La3Te4O10Cl5", "space_group": "P-1", "property": "relaxed structure and formation energy", "method": {"name": "r²SCAN", "program": "dft", "known_error": "On oxides and halides in our tests, it missed measured formation enthalpies by 0.07 eV per atom and volumes by 1% on average. Its competing phases and elements may have used any of our builds. Put on one zero, their energies agreed within 0.13 meV per atom in nine of ten, but about one magnetic run in fifty ended in another state."}, "notes": ["A learned potential took the relaxation's first steps, and DFT finished it. No distortion of lower symmetry was looked for, except any that an order of spins or orbitals brings, so the crystal may be unstable against one.", "The values with spin–orbit coupling rest on a further run, with no atom moved. All the others leave it out.", "The hull is built from a list of measured and predicted phases of these elements, in the same method. Most of those were relaxed by a learned potential and then loosely by DFT, which in a few left the potential's cell as it was.", "A label such as La1 counts that element's sites, in the structure's order.", "The formation energy is relative to double hcp La, trigonal Te, Cl₂ molecules and O₂ molecules.", "Our list of phases has no other structure of this formula, so none was compared.", "The gap in r²SCAN is typically 20 to 30% too narrow, by our tests."], "structure": {"cell": {"a": 4.116, "b": 8.086, "c": 13.504, "alpha": 84.1, "beta": 89.15, "gamma": 75.78}, "sites": [["La", "1a", 0, 0, 0], ["La", "2i", 0.2263, 0.5464, 0.8133], ["Te", "2i", 0.1736, 0.6713, 0.5095], ["Te", "2i", 0.4232, 0.0672, 0.2222], ["Cl", "1f", 0.5, 0, 0.5], ["Cl", "2i", 0.1673, 0.6844, 0.2733], ["Cl", "2i", 0.1817, 0.6394, 0.0336], ["O", "2i", 0.0544, 0.8858, 0.8153], ["O", "2i", 0.1684, 0.6591, 0.6449], ["O", "2i", 0.2903, 0.4179, 0.4971], ["O", "2i", 0.3492, 0.3069, 0.1854], ["O", "2i", 0.4889, 0.0249, 0.9003]], "relaxed_in": "r²SCAN", "before_relaxation": {"source": "a guess, made by putting other elements into another crystal's structure, and relaxing or resizing it with learned potentials", "space_group": "P-1", "cell": {"a": 4.105, "b": 8.095, "c": 13.491, "alpha": 83.26, "beta": 89.86, "gamma": 75.38}, "sites": [["La", "1a", 0, 0, 0], ["La", "2i", 0.2252, 0.5479, 0.813], ["Te", "2i", 0.1652, 0.6726, 0.5078], ["Te", "2i", 0.4404, 0.0631, 0.2233], ["Cl", "1f", 0.5, 0, 0.5], ["Cl", "2i", 0.164, 0.6846, 0.272], ["Cl", "2i", 0.181, 0.6381, 0.0336], ["O", "2i", 0.0515, 0.8883, 0.8145], ["O", "2i", 0.1666, 0.6613, 0.6441], ["O", "2i", 0.2915, 0.4172, 0.4977], ["O", "2i", 0.3495, 0.3064, 0.1888], ["O", "2i", 0.4874, 0.024, 0.9008]]}}, "values": {"formation_energy_eV_per_atom": -2.079, "energy_above_hull_meV_per_atom": 0, "cohesive_energy_eV_per_atom": 4.61, "band_gap_eV": 3.3, "gap_is_direct": false, "least_direct_gap_eV": 3.38, "density_g_per_cm3": 4.84, "volume_Å3_per_atom": 19.7, "magnetic_order": "none", "formation_energy_with_spin_orbit_eV_per_atom": -2.069, "band_gap_with_spin_orbit_eV": 3.25, "least_direct_gap_with_spin_orbit_eV": 3.32, "dimensions_of_bonding": 3, "is_polar": false, "nearest_neighbours_Å": {"Te–O": 1.82, "La–O": 2.34, "La–Cl": 2.82, "Te–Cl": 3.25}, "neighbours": {"La1": "6 O (2 at 2.44, 2 at 2.47 and 2 at 2.73 Å) and 2 Cl at 2.82 Å", "La2": "4 O (3 at 2.34 to 2.38 and 1 at 2.66 Å) and 5 Cl at 3.03 to 3.19 Å", "Te1": "4 O at 1.82 to 2.21 Å", "Te2": "4 O (3 at 1.88 to 1.97 and 1 at 2.31 Å)", "Cl1": "4 Te (2 at 3.25 and 2 at 3.33 Å)", "Cl2": "2 La at 3.03 and 3.08 Å (85° apart)", "Cl3": "4 La (1 at 2.82, 2 at 3.14 and 1 at 3.19 Å)", "O1": "2 Te at 1.97 and 2.31 Å (148° apart) and 2 La at 2.66 and 2.73 Å", "O2": "1 Te at 1.82 Å and 1 La at 2.35 Å", "O3": "3 Te (1 at 2.01, 1 at 2.15 and 1 at 2.21 Å)", "O4 and O5": "1 Te at 1.88 to 1.90 Å and 2 La at 2.34 to 2.47 Å"}, "shortest_distances_of_other_pairs_Å": {"La–Te": 3.57}, "lowest_mixture_of_other_formulas": [{"formula": "LaTe2O5Cl", "space_group": "P-1", "share_of_atoms": 0.818, "formation_energy_eV_per_atom": -1.919, "structure_is_by_analogy": true}, {"formula": "LaCl3", "space_group": "P6_3/m", "share_of_atoms": 0.182, "formation_energy_eV_per_atom": -2.794, "structure_is_from": "the Materials Project"}], "energy_above_that_mixture_meV_per_atom": 0}, "notes_on_the_results": {"notes": ["Through its 2 Cl and 6 O, La1 shares edges with 4 La and 4 Te, and corners with 4 La. Through its 5 Cl and 4 O, La2 shares faces with 2 La, edges with 3 La and 2 Te, and corners with 2 La and 1 Te. Through its 4 O, Te1 shares edges with 2 Te, and corners with 1 La and 2 Te (Te–O–Te 142°). Through its 4 O, Te2 shares edges with 4 La, and corners with 2 Te (Te–O–Te 148°).", "The relaxed crystal is itself among the listed phases, one built by analogy with a form of Bi₃Te₄Cl₅O₁₀.", "No moments survive from a start with parallel spins.", "The band gap is indirect, from Γ to a point near k = (0.31, 0.58, 0.5). The least direct gap lies at a point near k = (0.3, 0.6, −0.11). Here k is in the reciprocal axes of the conventional cell."]}, "run_times": {"relaxation_and_ground_state": ["The learned potential PET-MAD, first guess at the structure, which DFT may not use (22 atoms): 13 s on 4 vCPUs (Intel Xeon).", "r²SCAN single point (22 atoms, 24 k-points, spin-polarised): 17 s on 16 vCPUs (Intel Xeon).", "r²SCAN single point (22 atoms, 16 k-points): 18 s on 4 vCPUs (Intel Xeon).", "r²SCAN relaxation, 2 runs (22 atoms): 27 s (108 k-points, 2 steps) and 38 s (24 k-points, 9 steps) on 16 vCPUs (Intel Xeon).", "r²SCAN single point with band energies, 3 runs (22 atoms, 24 k-points): from 15 s (bands at 38 k-points) to 60 s (bands at 125 k-points) on 16 vCPUs (Intel Xeon), summing to 91 s.", "r²SCAN+SOC single point with band energies (22 atoms, 16 k-points, bands at 17 k-points): 66 s on 16 vCPUs (Intel Xeon).", "Together these used 66 vCPU-minutes."]}}